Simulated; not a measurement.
{"material": "amorphous Hf₀.₈Y₀.₂O₁.₁₆N₀.₅ on monolayer WS₂", "family": "amorphous insulators on monolayer channels", "design": {"channel": "WS2", "host": "Hf", "guest": "Y", "share": 0.2, "nitrogen": 0.3}, "what": "one cell of amorphous Hf₀.₈Y₀.₂O₁.₁₆N₀.₅", "formula": "Hf32Y8N20O46", "method": "Quenched from the melt with the learned potential PET-MAD, which also gave the vibrations, and relaxed with its cell in r²SCAN (our DFT code). The gap with vibrations is from one snapshot, so its difference from the gap at rest is noisy. A gap is at Γ. It passes over one filled level for every 20 anions, and up to as many empty ones that are spread over fewer than ten atoms. The optical permittivity is from r²SCAN in VASP.", "check_against_measurements": {"summary": "This method failed its check, against 20 barriers for holes by photoemission on MoS₂ and WS₂ of one or more layers. A change of insulator was 1.31 eV off (root mean square), where 0.5 was allowed and predicting no change gives 1.28. The values were 1.0 eV off, and the worst, one each of TiO₂ and ZnO, 2.5 eV. Three changes of channel on silica were 0.95 eV off, against 0.57. Six conduction edges by internal photoemission were from 0.4 eV too low to 1.4 eV too high. These figures are from before hydrogen was tethered to the anions in the melt. The channel's gap, which the barrier for electrons subtracts, is unchecked, as are the density, the permittivity and the bonds.", "properties": {}}, "caveats": ["By our own rule, a cell is partly crystallised if its cations' strongest Bragg peak is over half a perfect crystal's. Glassy ones have 0.15 to 0.4 of it, and some lie between.", "The hybrid's gaps of these glasses can miss those of real films by about 2 eV either way. Silica's is 9.9 eV against a measured 8.9 (Afanas'ev and Stesmans, 2000)."], "quench_ps": 13.8, "partly_crystallised": false, "density_g_cm3": 8.774, "optical_permittivity_zz": 5.14, "gap_ev": {"r2scan": 3.138, "hse06": 3.931, "dielectric_dependent_pbe0": 4.241, "dielectric_dependent_pbe0_with_vibrations": 4.132}, "cations": {"Hf": {"anions_around": 6.031, "median_bond_angstrom": 2.123}, "Y": {"anions_around": 7.25, "median_bond_angstrom": 2.376}}, "largest_force_left_ev_angstrom": 0.047, "structure_from_learned_potential": {"lattice_angstrom": [[11.281, 0.0, 0.0], [0.0, 11.281, 0.0], [0.0, 0.0, 11.281]], "sites_fractional": [["Hf", 0.5163, 0.1499, 0.1048], ["O", 0.9246, 0.6471, 0.0425], ["O", 0.1816, 0.3556, 0.545], ["Hf", 0.0883, 0.8834, 0.3057], ["Y", 0.7695, 0.0177, 0.9633], ["O", 0.0041, 0.739, 0.3902], ["N", 0.3527, 0.0836, 0.5031], ["Y", 0.6208, 0.921, 0.2696], ["O", 0.3551, 0.1916, 0.757], ["O", 0.6952, 0.2435, 0.8727], ["O", 0.2214, 0.9977, 0.2418], ["O", 0.8297, 0.3769, 0.0368], ["O", 0.6636, 0.8523, 0.9116], ["N", 0.6463, 0.2397, 0.5071], ["Hf", 0.8444, 0.0136, 0.4281], ["Hf", 0.2757, 0.9381, 0.577], ["Y", 0.2803, 0.4092, 0.3369], ["O", 0.4212, 0.8248, 0.5299], ["Hf", 0.6029, 0.7768, 0.5329], ["Hf", 0.2727, 0.7894, 0.8382], ["N", 0.6182, 0.2987, 0.162], ["Hf", 0.4496, 0.4293, 0.0928], ["Hf", 0.5496, 0.3094, 0.3368], ["Y", 0.2136, 0.4531, 0.9053], ["O", 0.0255, 0.0259, 0.3853], ["O", 0.8222, 0.5644, 0.8055], ["O", 0.2247, 0.8456, 0.4183], ["Hf", 0.0202, 0.7904, 0.9688], ["N", 0.128, 0.9088, 0.8743], ["O", 0.324, 0.6705, 0.7204], ["N", 0.8304, 0.8955, 0.2911], ["O", 0.5458, 0.0686, 0.9401], ["Hf", 0.3327, 0.3075, 0.6174], ["Hf", 0.3319, 0.1137, 0.3203], ["N", 0.6584, 0.9512, 0.4736], ["Y", 0.6971, 0.4452, 0.9058], ["O", 0.1041, 0.7789, 0.6431], ["N", 0.4358, 0.3607, 0.4819], ["N", 0.1185, 0.812, 0.1332], ["Hf", 0.9234, 0.4746, 0.7004], ["Hf", 0.8275, 0.7671, 0.1665], ["O", 0.7713, 0.7182, 0.6003], ["Hf", 0.599, 0.4257, 0.5701], ["Hf", 0.5438, 0.6968, 0.0023], ["Hf", 0.9334, 0.4888, 0.1245], ["Y", 0.7814, 0.1961, 0.6936], ["O", 0.2754, 0.5856, 0.4333], ["Hf", 0.9587, 0.5509, 0.3645], ["N", 0.61, 0.6257, 0.8535], ["N", 0.8218, 0.6052, 0.2609], ["Hf", 0.2063, 0.6446, 0.1308], ["Hf", 0.5127, 0.9316, 0.8253], ["Hf", 0.5229, 0.2228, 0.827], ["O", 0.2035, 0.2291, 0.3463], ["Hf", 0.6336, 0.5897, 0.2632], ["O", 0.6034, 0.533, 0.0836], ["N", 0.5531, 0.7172, 0.366], ["O", 0.2973, 0.0589, 0.9948], ["O", 0.6813, 0.0741, 0.1306], ["O", 0.3097, 0.4451, 0.7266], ["N", 0.4058, 0.5442, 0.951], ["O", 0.442, 0.9934, 0.1802], ["N", 0.4064, 0.822, 0.959], ["N", 0.5446, 0.3856, 0.7419], ["N", 0.3452, 0.9344, 0.7489], ["O", 0.9065, 0.3191, 0.7896], ["N", 0.9056, 0.3799, 0.2882], ["O", 0.9089, 0.9207, 0.5762], ["O", 0.579, 0.0855, 0.7089], ["Hf", 0.8138, 0.3028, 0.4383], ["N", 0.902, 0.1834, 0.5348], ["O", 0.1695, 0.6585, 0.9531], ["Y", 0.1862, 0.5691, 0.615], ["Y", 0.0926, 0.1731, 0.5013], ["O", 0.0837, 0.5029, 0.7696], ["O", 0.7891, 0.1595, 0.325], ["O", 0.2753, 0.4703, 0.1364], ["O", 0.3383, 0.7381, 0.2057], ["O", 0.6679, 0.4465, 0.3905], ["O", 0.782, 0.4002, 0.6036], ["O", 0.8974, 0.1528, 0.0467], ["O", 0.9115, 0.7969, 0.8051], ["O", 0.0818, 0.5585, 0.2334], ["O", 0.4523, 0.2813, 0.9842], ["Hf", 0.9509, 0.7447, 0.5585], ["Hf", 0.5493, 0.0877, 0.5201], ["O", 0.5245, 0.1234, 0.3374], ["N", 0.14, 0.0473, 0.6586], ["O", 0.1377, 0.2271, 0.879], ["N", 0.6518, 0.7555, 0.1453], ["Hf", 0.3676, 0.7265, 0.3867], ["O", 0.3955, 0.2593, 0.2194], ["Hf", 0.2982, 0.9203, 0.096], ["Hf", 0.9794, 0.2672, 0.9398], ["Hf", 0.7864, 0.2356, 0.1662], ["Hf", 0.4599, 0.5556, 0.7707], ["N", 0.9811, 0.5586, 0.5462], ["O", 0.0569, 0.407, 0.0208], ["O", 0.4728, 0.4784, 0.2694], ["O", 0.5484, 0.595, 0.6026], ["Hf", 0.0026, 0.9481, 0.7305], ["O", 0.8868, 0.8835, 0.0344], ["O", 0.8835, 0.0614, 0.8021], ["Hf", 0.2292, 0.0766, 0.8285], ["Hf", 0.7379, 0.7347, 0.7827], ["O", 0.5951, 0.8294, 0.7053]]}, "structure_after_r2scan": {"lattice_angstrom": [[11.164, -0.008, -0.085], [-0.008, 11.063, 0.105], [-0.085, 0.105, 11.401]], "sites_fractional": [["Hf", 0.4816, 0.136, 0.0961], ["O", 0.9251, 0.6366, 0.0514], ["O", 0.1879, 0.3604, 0.54], ["Hf", 0.0595, 0.9008, 0.2909], ["Y", 0.7571, 0.0197, 0.9548], ["O", 0.0186, 0.7586, 0.4075], ["N", 0.3462, 0.1017, 0.5167], ["Y", 0.6104, 0.9177, 0.269], ["O", 0.3642, 0.1882, 0.7598], ["O", 0.6943, 0.2306, 0.914], ["O", 0.1879, 0.018, 0.211], ["O", 0.8261, 0.3704, 0.0634], ["O", 0.6618, 0.8463, 0.9063], ["N", 0.6383, 0.2312, 0.5101], ["Hf", 0.8457, 0.0207, 0.4295], ["Hf", 0.2658, 0.9422, 0.5798], ["Y", 0.2761, 0.4109, 0.3308], ["O", 0.4242, 0.8389, 0.524], ["Hf", 0.6051, 0.7715, 0.5304], ["Hf", 0.2692, 0.7834, 0.831], ["N", 0.5929, 0.2873, 0.1572], ["Hf", 0.4549, 0.4251, 0.0917], ["Hf", 0.5424, 0.2923, 0.3378], ["Y", 0.2204, 0.4278, 0.9077], ["O", 0.0317, 0.0342, 0.4001], ["O", 0.8377, 0.5743, 0.8029], ["O", 0.2412, 0.8891, 0.3951], ["Hf", 0.018, 0.7842, 0.9627], ["N", 0.1308, 0.9156, 0.8829], ["O", 0.3299, 0.6615, 0.7201], ["N", 0.863, 0.9074, 0.2787], ["O", 0.536, 0.0607, 0.9359], ["Hf", 0.3367, 0.2826, 0.601], ["Hf", 0.312, 0.0966, 0.3259], ["N", 0.669, 0.9455, 0.4654], ["Y", 0.7191, 0.4436, 0.9055], ["O", 0.1281, 0.8083, 0.6444], ["N", 0.4365, 0.3656, 0.4786], ["N", 0.1089, 0.8072, 0.1271], ["Hf", 0.9296, 0.477, 0.7], ["Hf", 0.8321, 0.7672, 0.1627], ["O", 0.7772, 0.7206, 0.5971], ["Hf", 0.6003, 0.4251, 0.5634], ["Hf", 0.5491, 0.6955, 0.9969], ["Hf", 0.942, 0.4789, 0.1458], ["Y", 0.7701, 0.2079, 0.6887], ["O", 0.2723, 0.5978, 0.4288], ["Hf", 0.9767, 0.5712, 0.3768], ["N", 0.6205, 0.6203, 0.853], ["N", 0.8278, 0.6101, 0.2723], ["Hf", 0.2076, 0.6402, 0.1225], ["Hf", 0.5089, 0.9272, 0.8205], ["Hf", 0.5273, 0.2243, 0.8348], ["O", 0.1986, 0.2284, 0.3501], ["Hf", 0.6337, 0.5904, 0.2631], ["O", 0.6079, 0.5331, 0.0883], ["N", 0.5478, 0.7198, 0.3625], ["O", 0.3118, 0.0689, 0.0004], ["O", 0.659, 0.0586, 0.1249], ["O", 0.3272, 0.4236, 0.7258], ["N", 0.4132, 0.5399, 0.9463], ["O", 0.4214, 0.9801, 0.189], ["N", 0.4053, 0.8155, 0.9491], ["N", 0.5796, 0.3784, 0.7422], ["N", 0.342, 0.9344, 0.7452], ["O", 0.8808, 0.3334, 0.8093], ["N", 0.9409, 0.3949, 0.3233], ["O", 0.9101, 0.933, 0.5814], ["O", 0.5909, 0.0872, 0.7143], ["Hf", 0.8175, 0.3138, 0.4296], ["N", 0.8918, 0.1841, 0.5356], ["O", 0.1674, 0.6551, 0.946], ["Y", 0.2038, 0.5495, 0.6142], ["Y", 0.0844, 0.1881, 0.504], ["O", 0.0938, 0.4802, 0.7677], ["O", 0.7787, 0.1733, 0.3172], ["O", 0.2761, 0.4647, 0.1278], ["O", 0.3334, 0.7414, 0.1974], ["O", 0.6693, 0.4351, 0.3821], ["O", 0.7911, 0.4055, 0.5916], ["O", 0.8936, 0.1386, 0.0514], ["O", 0.9234, 0.7984, 0.7866], ["O", 0.095, 0.563, 0.2395], ["O", 0.4326, 0.281, 0.9781], ["Hf", 0.9658, 0.7565, 0.5765], ["Hf", 0.549, 0.0736, 0.5253], ["O", 0.5106, 0.1032, 0.3484], ["N", 0.1404, 0.068, 0.6664], ["O", 0.1321, 0.226, 0.8852], ["N", 0.6543, 0.7575, 0.1472], ["Hf", 0.3608, 0.7433, 0.38], ["O", 0.3816, 0.2413, 0.2246], ["Hf", 0.2743, 0.9187, 0.093], ["Hf", 0.9706, 0.2591, 0.9468], ["Hf", 0.7569, 0.2143, 0.1485], ["Hf", 0.4667, 0.5441, 0.7726], ["N", 0.9983, 0.5725, 0.5584], ["O", 0.053, 0.3988, 0.0278], ["O", 0.4707, 0.4717, 0.2665], ["O", 0.5509, 0.594, 0.6024], ["Hf", 0.0019, 0.9696, 0.7354], ["O", 0.8773, 0.8738, 0.0162], ["O", 0.8839, 0.0795, 0.8081], ["Hf", 0.2353, 0.0814, 0.8336], ["Hf", 0.7404, 0.7366, 0.7766], ["O", 0.5959, 0.8317, 0.6975]]}, "run_times": ["r²SCAN and HSE06 on the channel in our DFT code, 2 runs (3 to 12 atoms): 22 to 28 s each on 16 vCPUs (AMD EPYC, Intel Xeon).", "melt, quench and vibrations of the glass with PET-MAD, 6 runs (106 atoms): 1,800 to 2,693 s each on 4 vCPUs (AMD EPYC).", "r²SCAN relaxation of the glass in our DFT code, 6 runs (106 atoms): 135 to 585 s each on 16 vCPUs (AMD EPYC).", "levels of the glass in our DFT code, once with HSE06 and twice with dielectric-dependent PBE0, 6 runs (106 atoms): 565 to 1,145 s each on 16 vCPUs (AMD EPYC).", "melt and quench of the film with PET-MAD, 16 runs (128 atoms): 784 to 984 s each on 4 vCPUs (Intel Xeon).", "relaxation of the sheet on the film with PET-MAD and D3, 16 runs (164 atoms): 291 to 1,209 s each on 4 vCPUs (AMD EPYC, Intel Xeon).", "r²SCAN+rVV10 relaxation of the stack in our DFT code, 16 runs (164 atoms): 101 to 179 s each on 16 vCPUs (AMD EPYC)."]}